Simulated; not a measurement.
{"formula": "K2ScIO6", "space_group": "R-3m", "property": "relaxed structure and formation energy", "method": {"name": "r²SCAN", "program": "dft", "known_error": "On oxides and halides in our tests, it missed measured formation enthalpies by 0.07 eV per atom and volumes by 1% on average. Its competing phases and elements may have used any of our builds. Put on one zero, their energies agreed within 0.13 meV per atom in nine of ten, but about one magnetic run in fifty ended in another state."}, "notes": ["A learned potential took the relaxation's first steps, and DFT finished it. No distortion of lower symmetry was looked for, except any that an order of spins or orbitals brings, so the crystal may be unstable against one.", "The values with spin–orbit coupling rest on a further run, with no atom moved. All the others leave it out.", "The hull is built from a list of measured and predicted phases of these elements, in the same method. Most of those were relaxed by a learned potential and then loosely by DFT, which in a few left the potential's cell as it was.", "In our tests the cohesive energies of 22 transition metals missed by 0.4 eV per atom on average, and a compound carries its elements' errors in proportion.", "A label such as K1 counts that element's sites, in the structure's order.", "The formation energy is relative to bcc K, hcp Sc (ferromagnetic in r²SCAN, unlike the real metal; the moments lower that metal by about 40 meV per Sc atom), solid I₂ and O₂ molecules.", "The gap in r²SCAN is typically 20 to 30% too narrow, by our tests."], "values": {"formation_energy_eV_per_atom": -1.799, "energy_above_hull_meV_per_atom": 30, "cohesive_energy_eV_per_atom": 4.2, "band_gap_eV": 2.71, "gap_is_direct": true, "least_direct_gap_eV": 2.71, "density_g_per_cm3": 4.07, "volume_Å3_per_atom": 14.13, "magnetic_order": "none", "formation_energy_with_spin_orbit_eV_per_atom": -1.79, "band_gap_with_spin_orbit_eV": 2.71, "least_direct_gap_with_spin_orbit_eV": 2.71, "dimensions_of_bonding": 3, "is_polar": false, "nearest_neighbours_Å": {"I–O": 1.88, "Sc–O": 2.04, "K–O": 2.68}, "neighbours": {"K1": "12 O (3 at 2.87, 6 at 2.94 and 3 at 3.13 Å) [KO₁₂ anticuboctahedron]", "K2": "12 O (3 at 2.68, 6 at 3.00 and 3 at 3.34 Å) [KO₁₂ cuboctahedron]", "Sc": "6 O (3 at 2.04 and 3 at 2.20 Å) [ScO₆ octahedron, angles 71 to 102°]", "I1 and I2": "6 O at 1.88 Å [IO₆ octahedron, angles 85 to 95°]", "O1": "1 I at 1.88 Å, 1 Sc at 2.20 Å (I–O–Sc 86°) and 4 K (1 at 2.68, 1 at 2.87 and 2 at 2.94 Å)", "O2": "1 I at 1.88 Å, 1 Sc at 2.04 Å (I–O–Sc 171°) and 4 K (2 at 3.00, 1 at 3.13 and 1 at 3.34 Å)"}, "shortest_distances_of_other_pairs_Å": {"K–Sc": 3.38, "K–K": 3.91}, "lowest_mixture_of_other_formulas": [{"formula": "K4I2O9", "space_group": "P6_3/mmc", "share_of_atoms": 0.75, "formation_energy_eV_per_atom": -1.098, "structure_is_from": "the Materials Project"}, {"formula": "Sc2O3", "space_group": "Ia-3", "share_of_atoms": 0.25, "formation_energy_eV_per_atom": -3.857, "structure_is_from": "the Materials Project"}], "energy_above_that_mixture_meV_per_atom": -11}, "structure": {"cell": {"a": 5.845, "c": 28.657}, "sites": [["K", "6c", 0, 0, 0.1323], ["K", "6c", 0, 0, 0.2733], ["Sc", "6c", 0, 0, 0.4022], ["I", "3a", 0, 0, 0], ["I", "3b", 0, 0, 0.5], ["O", "18h", 0.1455, 0.8545, 0.4592], ["O", "18h", 0.1522, 0.8478, 0.0374]], "relaxed_in": "r²SCAN", "before_relaxation": {"source": "a calculated one from the Alexandria database", "space_group": "R-3m", "cell": {"a": 5.927, "c": 28.981}, "sites": [["K", "6c", 0, 0, 0.1325], ["K", "6c", 0, 0, 0.2732], ["Sc", "6c", 0, 0, 0.4022], ["I", "3a", 0, 0, 0], ["I", "3b", 0, 0, 0.5], ["O", "18h", 0.145, 0.855, 0.459], ["O", "18h", 0.1525, 0.8475, 0.0374]]}}, "notes_on_the_results": {"notes": ["Through its 6 O, Sc shares a face with 1 I, and corners with 3 I. Through its 6 O, I1 shares corners with 6 Sc. Through its 6 O, I2 shares faces with 2 Sc. That count leaves out K.", "The crystal lies 30 meV per atom above another structure of this formula, one from our own calculations in space group Fm-3m. That structure has a formation energy of −1.829 eV per atom and 12.7 Å³ per atom, and is listed with 10 atoms in its primitive cell. On its own mesh of k-points, that structure's gap is 2.6 eV in r²SCAN.", "No moments survive from a start with parallel spins.", "The band gap is direct, at Γ."]}, "run_times": {"relaxation_and_ground_state": ["The learned potential PET-MAD, first guess at the structure, which DFT may not use (20 atoms): 10 s on 4 vCPUs (Intel Xeon).", "r²SCAN single point, 3 runs (20 atoms): from 3 s (25 k-points) to 27 s (196 k-points) on 4 vCPUs, summing to 50 s.", "r²SCAN relaxation (20 atoms, 32 k-points, 6 steps): 18 s on 4 vCPUs (Intel Xeon).", "r²SCAN single point with band energies (20 atoms, 32 k-points, bands at 39 k-points): 11 s on 16 vCPUs (Intel Xeon).", "r²SCAN single point with band energies (20 atoms, 32 k-points, bands at 3 k-points): 8 s on 4 vCPUs (Intel Xeon).", "r²SCAN+SOC single point with band energies (20 atoms, 25 k-points, bands at 8 k-points): 5 s on 16 vCPUs (AMD EPYC).", "Together these used 10 vCPU-minutes."]}}